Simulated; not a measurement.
{"formula": "Ti4Ir2Pt3", "space_group": "C2/m", "property": "magnetic ordering temperature, exchange couplings and magnons", "method": {"name": "r²SCAN linear response, with a classical Monte Carlo", "program": "The DFT code and UppASD 6.0.2"}, "notes": ["The spins are turned slightly, with all the electrons free to relax, and the energy is mapped on E = −Σ J e·e over pairs of unit vectors, so a positive J favours parallel spins.", "The model leaves out anisotropy, which can hold a collinear order against a small gain.", "The Curie–Weiss temperature is much rougher than an ordering temperature, and can have the wrong sign where couplings compete.", "A coupling's neighbours are the number of such pairs that an atom of its first site has, on average.", "An element's sites are numbered as they come in the structure.", "The values leave out spin–orbit coupling.", "The remaining notes are on the crystal's structure and ground state.", "r²SCAN can give a metal moments that are too large, or that the real one lacks, and can choose the wrong order."], "caution": "Some of these results are doubtful; see the notes after them.", "structure": {"cell": {"a": 8.537, "b": 3.934, "c": 8.35, "beta": 103.66}, "sites": [["Ti", "4i", 0.0207, 0, 0.3357], ["Ti", "4i", 0.3327, 0, 0.1108], ["Ir", "4i", 0.3303, 0, 0.7839], ["Pt", "2a", 0, 0, 0], ["Pt", "4i", 0.3367, 0, 0.4356]], "relaxed_in": "r²SCAN", "starting_structure": "a calculated one from the Alexandria database"}, "values": {"curie_temperature_K": null, "mean_field_temperature_K": null, "curie_weiss_temperature_K": 207, "model_keeps_the_order": false, "magnon_bandwidth_meV": null, "mean_spins_with_what_they_induce_μB": {"Ti2": 0.68}, "chief_couplings": [{"pair": "Ti2–Ti2", "distance_Å": 2.84, "neighbours": 2, "J_meV": 24.7}, {"pair": "Ti2–Ti2", "distance_Å": 3.75, "neighbours": 1, "J_meV": -1.3}, {"pair": "Ti2–Ti2", "distance_Å": 3.93, "neighbours": 2, "J_meV": 0.49}, {"pair": "Ti2–Ti2", "distance_Å": 4.7, "neighbours": 4, "J_meV": 1.4}, {"pair": "Ti2–Ti2", "distance_Å": 6.8, "neighbours": 2, "J_meV": -0.9}, {"pair": "Ti2–Ti2", "distance_Å": 8.66, "neighbours": 2, "J_meV": 0.23}, {"pair": "Ti2–Ti2", "distance_Å": 8.66, "neighbours": 4, "J_meV": 0.1}]}, "ground_state": {"method": "r²SCAN", "program": "dft", "energy_above_hull_meV_per_atom": 72, "magnetic_order": "ferromagnetic", "kind_of_order_is_decided_in_this_method": false}, "notes_on_the_results": {"notes": ["In this calculation it is a metal. The moment on Ti1 (0.16 μB) counts as induced, and not as a spin. Induced moments are by Hirshfeld's partitioning.", "All of one atom's couplings add up to: Ti2 +53.5 meV. The model fades them out between 12 and 24 Å, and each sum is of the faded ones, though the chief couplings are given whole.", "Cooled in UppASD, the model ends in a spiral with a period of about 22 Å, 0.33 meV per spin below this order. That gain is 1.2% of the cooled state's energy. In that state the Ti2–Ti2 pairs at 4.70 Å that are parallel in this order have a mean cosine of +0.42, and the Ti2–Ti2 pairs at 6.80 Å that are parallel in this order have a mean cosine of +0.38.", "In a classical Monte Carlo (UppASD) the cooled state orders at 64 K, against 209 K in mean field. Since that state isn't the collinear order that was calculated, neither of its temperatures is given as a value. Couplings from small turns may not hold so far from the calculated order, so they suggest only that turning some spins would lower it. Moments this small change their size as they turn, which the model leaves out, so the temperatures may be wrong by a factor of two or more.", "The response is on a k-mesh of 675 points, with a smearing of 0.1 eV.", "A metal's distant couplings converge slowly. In our test on 142 metals of up to 16 atoms, by the force theorem, a k-mesh 1.5 times as fine, with the couplings faded out by 36 Å, changed the mean-field temperature by a median 1%. It changed those stiffnesses and magnon speeds that we would give as values by a median 3%, and one in ten by over 14%, and it reversed the order's stability against small turns in 9 of the metals.", "The remaining notes are on the crystal's structure and ground state.", "The magnetic order is undecided, since the lowest states are too close to rank with confidence."]}, "run_times": {"this_property": ["r²SCAN single point (9 atoms, 120 k-points, spin-polarised, light settings): 13 s on 4 vCPUs (AMD EPYC).", "r²SCAN single point with exchange couplings (9 atoms, 675 k-points, spin-polarised): 4.8 min on 16 vCPUs (Intel Xeon).", "UppASD, classical Heisenberg Monte Carlo temperature scan with the model's ground state (2 spins and 855 couplings per cell, supercells of some thousands of spins): 5.9 min on 2 vCPUs (AMD EPYC).", "Together these used 89 vCPU-minutes."]}}